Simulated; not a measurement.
{"formula": "Rb3CoF6", "space_group": "P-1", "property": "refractive index and optical absorption", "method": {"name": "r²SCAN+U by independent particles, moved to HSE06's gap, without excitons, local fields, phonons or spin–orbit coupling", "program": "dft", "known_error": "We have no test on magnets, and in our tests on 54 other crystals with direct gaps over 1.2 eV, it missed the refractive index measured below the gap by 3% on average."}, "notes": ["In a magnet one shift for all transitions is crude, and those within an ion's own shell, which colour many such crystals, are missing.", "The onsets share the error of HSE06's gap. In our tests on 44 magnetic insulators of 3d metals, HSE06 missed the measured gap, mostly an edge of absorption, by 0.7 eV on average, and was usually too wide.", "The remaining notes are on the crystal's structure and ground state.", "In our tests on five chlorides and bromides, the gap in r²SCAN with a U was up to 1.5 eV too narrow. We have tested no fluoride, whose gap may be several eV too narrow.", "r²SCAN+U can choose the wrong magnetic order, or give one to a crystal that really has none."], "caution": "Some of these results are doubtful; see the notes after them.", "structure": {"cell": {"a": 6.128, "b": 6.237, "c": 6.475, "alpha": 61.3, "beta": 62.27, "gamma": 61.78}, "sites": [["Rb", "1a", 0, 0, 0], ["Rb", "2i", 0.255, 0.2381, 0.2652], ["Co", "1h", 0.5, 0.5, 0.5], ["F", "2i", 0.2257, 0.3588, 0.6507], ["F", "2i", 0.2808, 0.7593, 0.6641], ["F", "2i", 0.3793, 0.7335, 0.2168]], "relaxed_in": "r²SCAN+U (U = 2.3 eV on Co)", "starting_structure": "a calculated one from the Open Quantum Materials Database"}, "values": {"refractive_index_at_long_wavelengths": 1.48, "electronic_permittivity": 2.18, "refractive_index_at_589_nm": 1.49, "refractive_index_at_589_nm_by_polarisation": {"at 37° from b": 1.48, "at 39° from c": 1.49, "at 20° from a": 1.5}, "birefringence_at_long_wavelengths": 0.016, "birefringence_at_589_nm": 0.018, "abbe_number": 48, "onset_of_direct_absorption_at_1_per_μm_eV": 4.32, "onset_above_band_gap_eV": 0.09, "onset_of_direct_absorption_at_10_per_μm_eV": 5.37, "direct_absorption_at_589_nm_per_μm": 0, "efficiency_of_an_ideal_solar_cell_0.5_μm_thick_by_direct_absorption_percent": 0.0}, "ground_state": {"method": "r²SCAN+U", "program": "dft", "energy_above_hull_meV_per_atom": 0, "magnetic_order": "antiferromagnetic", "kind_of_order_is_decided_in_this_method": false}, "notes_on_the_results": {"notes": ["Every transition is moved up by 1.61 eV, which makes the least direct gap 4.24 eV, as in HSE06. That is also its band gap, to within 0.02 eV.", "The transition across r²SCAN+U's least direct gap is forbidden or nearly so: its Kane energy 2|p|²/m is under 0.01 eV. No transition at that point up to 3.0 eV higher has a mean Kane energy of 1 eV.", "Some polarisation reaches 1 per μm at 4.31 eV, but from 4.46 to 5.21 eV none does, and only at 5.36 eV do they all. The first polarisation lies at 42° from b and the last at 53° from b, 89° apart. In between, the strongest absorption falls back to 0.00 per μm, at 4.78 eV.", "Up to 11 eV, the mean ε₂, smoothed by 0.1 eV, has peaks of 1.5 at 5.6 eV, 1.0 at 6.6 eV, 2.1 at 7.9 eV and 1.0 at 9.0 eV.", "A weaker band lies below the main absorption, and the onset at 1 per μm may be either's.", "The remaining notes are on the crystal's structure and ground state.", "The magnetic order is undecided, since the lowest states are too close to rank with confidence.", "The gap depends on the order: in r²SCAN+U and on the same k-points, another state, with a net moment of 4.0 μB per formula unit, has a gap that is 0.06 eV narrower."]}, "run_times": {"this_property": ["HSE06 single point with band energies (20 atoms, 24 k-points, bands at 5 k-points, spin-polarised): 3.5 min on 16 vCPUs (Intel Xeon).", "r²SCAN+U single point with independent-particle optics (20 atoms, 108 k-points, 168 bands, k·p interpolation between the k-points, spin-polarised): 2.2 min on 16 vCPUs (Intel Xeon).", "r²SCAN+U single point with independent-particle optics (20 atoms, 108 k-points, 1 k-point for the optics, 45 empty bands, spin-polarised): 72 s on 16 vCPUs (Intel Xeon).", "Together these used 1.8 vCPU-hours."]}}